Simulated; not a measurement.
{"formula": "AgInSeS", "space_group": "I2_12_12_1", "property": "orbital make-up of the electronic states", "method": {"name": "r²SCAN+rVV10, with Löwdin's projections of the states", "program": "our DFT code", "known_error": "In our tests on 61 crystals, our DFT code and VASP agreed within 0.05 eV on a centre and 1 point on a share nine times in ten, but another choice of orbitals often changes a share by 10 to 60% of itself, and typically moves a centre by 0.1 eV, or by 0.3 for an early metal's d and 0.7 for a metal's p."}, "notes": ["Our DFT code projects the states on free atoms' orbitals, made orthogonal by Löwdin's method, and our own script averages over energy, so counts and shares are approximate.", "A shell's centre is the mean energy of the middle 80% of its filled states, over all its element's atoms, and its marks are the means around their 10% and 90% points. Its count includes its share of the bonds, so a formally empty shell has one too.", "The shares of the highest filled and the lowest empty state are means over any states that are degenerate with them. Those within 0.3 eV can differ, since a flatter band nearby can outweigh that state.", "These states are calculated without spin–orbit coupling, which would split In 5p and Se 4p.", "The remaining notes are on the crystal's structure and ground state.", "r²SCAN+rVV10 puts Cu's and Ag's filled d levels too high, so such a compound's gap is typically 0.6 to 1.1 eV too narrow, and can close."], "caution": "Some of these results are doubtful; see the notes after them.", "structure": {"cell": {"a": 5.875, "b": 6.081, "c": 11.544}, "sites": [["Ag", "4c", 0, 0.25, 0.1054], ["In", "4c", 0, 0.25, 0.6253], ["Se", "4a", 0.757, 0, 0.25], ["S", "4b", 0.25, 0.9792, 0]], "relaxed_in": "r²SCAN+rVV10", "starting_structure": "a calculated one from the Materials Project"}, "values": {"filled_shells": {"Ag 4d": {"electrons_per_atom": 9.8, "centre_eV": -3.11, "lower_mark_eV": -4.2, "upper_mark_eV": -1.3}, "In 5s": {"electrons_per_atom": 1.0, "centre_eV": -6.55, "lower_mark_eV": -13.2, "upper_mark_eV": -3.3}, "In 5p": {"electrons_per_atom": 1.5, "centre_eV": null, "lower_mark_eV": null, "upper_mark_eV": -1.7}, "Se 4p": {"electrons_per_atom": 4.7, "centre_eV": -2.72, "lower_mark_eV": -5.1, "upper_mark_eV": -0.6}, "S 3p": {"electrons_per_atom": 4.8, "centre_eV": -3.14, "lower_mark_eV": -5.5, "upper_mark_eV": -0.8}}, "shares_within_0.3_eV_of_the_valence_band_top_percent": {"Se 4p": 34, "S 3p": 34, "Ag 4d": 27, "In 5p": 2, "the rest": 3}, "shares_within_0.3_eV_of_the_conduction_band_bottom_percent": {"In 5s": 28, "Se 4p": 12, "S 3p": 8, "Ag 4d": 2, "the rest": 49}, "shares_of_the_highest_filled_state_percent": {"S 3p": 39, "Se 4p": 32, "Ag 4d": 26, "the rest": 2}, "shares_of_the_lowest_empty_state_percent": {"In 5s": 31, "Se 4p": 8, "S 3p": 2, "Ag 4d": 1, "the rest": 58}}, "ground_state": {"method": "r²SCAN+rVV10", "program": "our DFT code", "energy_above_hull_meV_per_atom": 5, "magnetic_order": "none"}, "notes_on_the_results": {"notes": ["Part of In 5p lies far down, among the s bands, which pull its lower mark down to −13.0 eV, and can pull its centre too, which comes out at −5.72 eV, so neither is given as a value.", "Energies are from the valence-band top, and states are counted down to −12 eV, or −17 for In 5s, In 5p, Se 4p and S 3p. A shell may have gaps between its marks, so its centre is a mean and needn't be a level. Weight in a distant band can pull a mark far out, and the centre too.", "At the conduction-band bottom the band is so light that few k-points lie near it, so the shares within 0.3 eV of it may be off by 10 points.", "The rest of the states lies in shells that aren't named, such as most elements' outer s, or in no orbital, as between the atoms. At the conduction-band bottom it is so large that the named shells are a poor description. Most metals' empty p shells aren't projected on, so their neighbours' counts and shares take in part of that weight."]}, "run_times": {"this_property": ["Our DFT code, r²SCAN+rVV10 single point with density of states (8 atoms, 6×6×6 k-mesh, 11×11×11 k-mesh for the density of states): 35 s on 16 vCPUs (AMD EPYC)."]}}